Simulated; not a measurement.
{"formula": "Sr2Pt3Al9", "space_group": "C2/c", "property": "relaxed structure and formation energy", "method": {"name": "r²SCAN", "program": "dft", "known_error": "On alloys and other crystals with few anions or none in our tests, it missed measured formation enthalpies by 0.05 eV per atom and volumes by 1.5% on average. Its competing phases and elements may have used any of our builds. Put on one zero, their energies agreed within 0.13 meV per atom in nine of ten, but about one magnetic run in fifty ended in another state."}, "notes": ["A learned potential took the relaxation's first steps, and DFT finished it. No distortion of lower symmetry was looked for, except any that an order of spins or orbitals brings, so the crystal may be unstable against one.", "The values with spin–orbit coupling rest on a further run, with no atom moved. All the others leave it out.", "The hull is built from a list of measured and predicted phases of these elements, in the same method. Most of those were relaxed by a learned potential and then loosely by DFT, which in a few left the potential's cell as it was.", "In our tests the cohesive energies of 22 transition metals missed by 0.4 eV per atom on average, and a compound carries its elements' errors in proportion.", "The states at the Fermi level are averaged over about 0.1 eV.", "A label such as Pt1 counts that element's sites, in the structure's order.", "The formation energy is relative to fcc Sr (ferromagnetic in r²SCAN, unlike the real metal; the moments lower that metal by about 8 meV per Sr atom), fcc Pt and fcc Al."], "values": {"formation_energy_eV_per_atom": -0.805, "energy_above_hull_meV_per_atom": 11, "cohesive_energy_eV_per_atom": 4.59, "band_gap_eV": 0.0, "states_at_fermi_level_per_eV_per_atom": 0.17, "unenhanced_sommerfeld_coefficient_mJ_per_K2_per_mol_of_atoms": 0.39, "density_g_per_cm3": 6.73, "volume_Å3_per_atom": 17.68, "magnetic_order": "none", "formation_energy_with_spin_orbit_eV_per_atom": -0.8, "band_gap_with_spin_orbit_eV": 0.0, "states_at_fermi_level_with_spin_orbit_per_eV_per_atom": 0.17, "dimensions_of_bonding": 3, "is_polar": false, "nearest_neighbours_Å": {"Pt–Al": 2.62, "Sr–Al": 3.1}, "neighbours": {"Sr": "11 Al at 3.10 to 3.21 Å and 6 Pt at 3.49 to 3.54 Å", "Pt1 and Pt2": "8 Al at 2.62 to 2.65 Å and 4 Sr at 3.49 to 3.54 Å", "Al1 and Al3": "2 Pt at 2.62 to 2.64 Å, 6 Al at 2.68 to 2.94 Å and 2 Sr at 3.16 to 3.21 Å", "Al2 and Al5": "3 Pt at 2.63 to 2.65 Å, 5 Al at 2.80 to 2.96 Å and 3 Sr at 3.10 to 3.12 Å", "Al4": "3 Pt (1 at 2.63 and 2 at 2.64 Å), 5 Al at 2.73 to 2.94 Å and 2 Sr at 3.19 and 3.20 Å"}, "lowest_mixture_of_other_formulas": [{"formula": "Sr2Pt3Al8", "space_group": "P4_2/nmc", "share_of_atoms": 0.743, "formation_energy_eV_per_atom": -0.875, "structure_is_from": "OQMD"}, {"formula": "SrPt3Al9", "space_group": "R32", "share_of_atoms": 0.186, "formation_energy_eV_per_atom": -0.792, "structure_is_by_analogy": true}, {"formula": "SrAl4", "space_group": "I4/mmm", "share_of_atoms": 0.071, "formation_energy_eV_per_atom": -0.26, "structure_is_from": "the Materials Project"}], "energy_above_that_mixture_meV_per_atom": 11}, "structure": {"cell": {"a": 13.346, "b": 7.662, "c": 10.665, "beta": 114.76}, "sites": [["Sr", "8f", 0.1682, 0.0834, 0.2495], ["Pt", "4c", 0.25, 0.25, 0], ["Pt", "8f", 0.0849, 0.245, 0.5005], ["Al", "4e", 0, 0.3783, 0.25], ["Al", "8f", 0.0596, 0.0868, 0.9273], ["Al", "8f", 0.1008, 0.3192, 0.748], ["Al", "8f", 0.0997, 0.4167, 0.0524], ["Al", "8f", 0.2242, 0.4186, 0.4297]], "relaxed_in": "r²SCAN", "before_relaxation": {"source": "a calculated one from the Alexandria database", "space_group": "C2/c", "cell": {"a": 13.409, "b": 7.708, "c": 10.709, "beta": 114.73}, "sites": [["Sr", "8f", 0.168, 0.0835, 0.2496], ["Pt", "4c", 0.25, 0.25, 0], ["Pt", "8f", 0.0847, 0.2454, 0.5004], ["Al", "4e", 0, 0.3781, 0.25], ["Al", "8f", 0.0593, 0.0859, 0.9267], ["Al", "8f", 0.1012, 0.3184, 0.7483], ["Al", "8f", 0.1007, 0.4166, 0.0545], ["Al", "8f", 0.2243, 0.4181, 0.4286]]}}, "notes_on_the_results": {"notes": ["Another structure of this formula, one built by analogy with a form of Ca₂Pt₃Al₉, in space group Cmcm, lies 1 meV per atom below the crystal, which counts as a tie, and has nearly the same volume.", "No moments survive from a start with parallel spins."]}, "run_times": {"relaxation_and_ground_state": ["The learned potential PET-MAD, first guess at the structure, which DFT may not use (28 atoms): 14 s on 4 vCPUs (AMD EPYC).", "r²SCAN single point, 4 runs (28 atoms): from 7 s (18 k-points, spin-polarised) to 24 s (196 k-points) on 16 vCPUs (AMD EPYC), summing to 54 s.", "r²SCAN relaxation (28 atoms, 100 k-points, 5 steps): 22 s on 16 vCPUs (AMD EPYC).", "r²SCAN single point with band energies (28 atoms, 100 k-points, bands at 154 k-points): 30 s on 16 vCPUs (AMD EPYC).", "r²SCAN single point with density of states (28 atoms, 48 k-points, 384-point k-mesh for the density of states): 20 s on 16 vCPUs (AMD EPYC).", "r²SCAN+SOC single point with density of states (28 atoms, 48 k-points, 384-point k-mesh for the density of states): 77 s on 16 vCPUs (AMD EPYC).", "Together these used 55 vCPU-minutes."]}}